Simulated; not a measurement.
{"formula": "Sr6N3I2Cl", "space_group": "P-3m1", "property": "spin–orbit splittings at the band edges", "method": {"name": "r²SCAN with spin–orbit coupling", "program": "dft", "known_error": "In our tests on 11 semiconductors with no atom heavier than tellurium, r²SCAN's split-off energies were typically 5% under the measured ones (in Carrier and Wei, arXiv:cond-mat/0403409), while its gaps are usually too narrow, and its spin splittings have had only one test against measurement (Sakano et al., arXiv:1205.3005)."}, "notes": ["The bands, and so the gap, were made self-consistent with spin–orbit coupling, with no atom moved.", "The crystal has an inversion, which with time reversal keeps every level twofold, so no band's spins are split.", "The remaining notes are on the crystal's structure and ground state.", "The gap in r²SCAN+rVV10 is typically 20 to 30% too narrow, by our tests."], "structure": {"cell": {"a": 3.956, "c": 22.364}, "sites": [["Sr", "2c", 0, 0, 0.287], ["Sr", "2d", "1/3", "2/3", 0.059], ["Sr", "2d", "1/3", "2/3", 0.595], ["N", "1a", 0, 0, 0], ["N", "2d", "1/3", "2/3", 0.3461], ["I", "2d", "1/3", "2/3", 0.8271], ["Cl", "1b", 0, 0, 0.5]], "relaxed_in": "r²SCAN+rVV10", "starting_structure": "a calculated one, made by putting other elements into a structure from the Materials Project or the Crystallography Open Database and relaxing it with the learned potential PET-OMat"}, "values": {"r²SCAN_gap_without_the_coupling_eV": 2.22, "r²SCAN_gap_with_the_coupling_eV": 2.2, "valence_top_at": "M", "conduction_bottom_at": "M", "valence_spin_splitting_meV": 0, "valence_spin_splitting_coefficient_α_eV_Å": 0, "conduction_spin_splitting_meV": 0, "conduction_spin_splitting_coefficient_α_eV_Å": 0}, "ground_state": {"method": "r²SCAN+rVV10", "program": "dft", "energy_above_hull_meV_per_atom": 4, "magnetic_order": "none"}, "notes_on_the_results": {"notes": ["Without the coupling, neither edge is a threefold level that lies clear of the other bands, so no split-off energy is given."]}, "run_times": {"this_property": ["r²SCAN single point, 2 runs (12 atoms): 7 s (36 k-points) and 11 s (200 k-points) on 4 vCPUs.", "r²SCAN single point with band energies, 3 runs (12 atoms, 36 k-points): from 9 s (bands at 12 k-points) to 21 s (bands at 50 k-points) on 4 vCPUs, summing to 43 s.", "r²SCAN+SOC single point with band energies (12 atoms, 36 k-points, with a search for the band edges over many further k-points): 6 s on 16 vCPUs (AMD EPYC).", "Together these used 5.7 vCPU-minutes."]}}